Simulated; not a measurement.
{"formula": "Sc4CoCu2", "space_group": "Cmmm", "property": "plasma frequency and Fermi velocity", "method": {"name": "r²SCAN", "program": "The DFT code and BoltzTraP2 26.3.1", "known_error": "In our tests on 28 metals, its plasma frequencies missed the measured ones by 13% in the median and were mostly too high, most of all in the magnets Fe and FeSn, at 1.7 and 2.6 times the measured."}, "notes": ["BoltzTraP2 interpolated the bands from 390 irreducible k-points. The sums over the Fermi surface are at 300 K, without spin–orbit coupling. The plasma frequency is Drude's, unscreened. All electrons are taken to have one mean free path λ, which isn't calculated. Correlations that make electrons heavier are left out.", "These are the figures of the magnetic order that is given, and can change much with that order.", "The remaining notes are on the crystal's structure and ground state.", "r²SCAN puts the magnetic metals Cr, Fe and Co too low in energy beside many of their compounds, so one that has been made can seem unstable, most of all where that element is among its competing phases.", "r²SCAN can give a metal moments that are too large, or that the real one lacks, and can choose the wrong order."], "structure": {"cell": {"a": 6.426, "b": 9.056, "c": 4.426}, "sites": [["Sc", "4e", 0.25, 0.25, 0], ["Sc", "4h", 0.2506, 0, 0.5], ["Co", "2a", 0, 0, 0], ["Cu", "4j", 0, 0.2333, 0.5]], "relaxed_in": "r²SCAN", "starting_structure": "a calculated one from the Alexandria database"}, "values": {"plasma_frequency_eV": 3.07, "rms_fermi_velocity_1e5_m_per_s": 3.74, "resistivity_times_mean_free_path_1e-16_ohm_m2": 20.6, "lowest_plasma_frequency_eV": 2.52, "highest_plasma_frequency_eV": 3.91, "resistivity_times_mean_free_path_along_best_axis_1e-16_ohm_m2": 14.7, "resistivity_times_mean_free_path_along_worst_axis_1e-16_ohm_m2": 27.3}, "ground_state": {"method": "r²SCAN", "program": "dft", "energy_above_hull_meV_per_atom": 91, "magnetic_order": "antiferromagnetic"}, "notes_on_the_results": {"notes": ["The plasma frequency is 3.91 eV along a, 2.59 along b and 2.52 along c, with a root mean square of 3.07. On their own k-mesh, these sums have 0.48 states per eV and atom at the Fermi level.", "The resistivity times λ is 14.7 × 10⁻¹⁶ Ω m² along a, 24.5 along b and 27.3 along c, with a harmonic mean of 20.6."]}, "run_times": {"this_property": ["r²SCAN single point with band energies, 5 runs (14 atoms, 360 k-points, spin-polarised): from 43 s (bands at 59 k-points) to 4.9 min (bands at 320 k-points) on 16 vCPUs (Intel Xeon), summing to 11 min.", "BoltzTraP2, band interpolation and Boltzmann transport, 3 runs (14 atoms, 14 bands): from 5 s (59 irreducible k-points) to 6 s (390 irreducible k-points) on 4 vCPUs (AMD EPYC), summing to 16 s.", "Together these used 2.9 vCPU-hours."]}}